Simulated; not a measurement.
{"formula": "Ti2NbSb2", "space_group": "Cmc2_1", "property": "Bader charges", "method": {"name": "r²SCAN, with Bader's analysis of the density", "program": "our DFT code", "known_error": "In our tests on over 100 crystals, our DFT code's and VASP's mean charges of an element differed by 0.01 e in the median, and by about 0.3 e at most, in perchlorates, where our DFT code's match a calculation with all the electrons."}, "notes": ["Sites are numbered by element in the order of the structure's list, and are given only where an element's atoms differ by 0.05 e or more.", "A Bader charge is not an oxidation state: in a salt it's usually smaller, and in an alloy it also counts how the atoms share the space.", "Our own script averages the atoms' charges, and gives any maximum of the density on a bond between two like atoms of a non-metal or metalloid to those atoms.", "Electrons between the atoms, as in an electride, count as an atom's unless the density has a maximum there.", "The values leave out spin–orbit coupling."], "caution": "The crystal's structure or ground state is in some doubt; see the notes after the results.", "structure": {"cell": {"a": 3.968, "b": 15.127, "c": 6.77}, "sites": [["Ti", "4a", 0, 0.0268, 0], ["Ti", "4a", 0, 0.1726, 0.3449], ["Nb", "4a", 0, 0.3662, 0.1613], ["Sb", "4a", 0, 0.2036, 0.9319], ["Sb", "4a", 0, 0.4518, 0.7783]], "relaxed_in": "r²SCAN", "starting_structure": "a calculated one from the Alexandria database"}, "values": {"mean_charges_e": {"Ti": 1.14, "Nb": 0.49, "Sb": -1.39}, "charges_of_unlike_sites_e": {"Ti1": 1.17, "Ti2": 1.11, "Sb1": -1.23, "Sb2": -1.54}, "mean_basin_volumes_Å3": {"Ti": 12.2, "Nb": 19.4, "Sb": 28.9}}, "ground_state": {"method": "r²SCAN", "program": "our DFT code", "energy_above_hull_meV_per_atom": 91, "magnetic_order": "antiferromagnetic", "kind_of_order_is_decided_in_this_method": false}, "notes_on_the_results": {"notes": ["The remaining notes are on the crystal's structure and ground state.", "The magnetic order is undecided, since the lowest states are too close to rank with confidence. Only some starts reach its moments, and DFT often gives such a metal moments that the real one lacks, so this one's may not be real."]}, "run_times": {"this_property": ["Our DFT code, r²SCAN single point with Bader charges (20 atoms, 240 k-points, spin-polarised): 3.9 min on 16 vCPUs (AMD EPYC)."]}}